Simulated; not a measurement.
{"formula": "SiO2", "space_group": "C222_1", "property": "lattice thermal conductivity", "of": {"temperature_K": 600}, "method": {"name": "the phonons' Boltzmann equation by relaxation times, with three-phonon and isotope scattering, and wave-like tunnelling between branches, on forces from r²SCAN", "program": "The DFT code and phono3py 4.13, with our own scripts for the force constants", "known_error": "In our tests near 300 K, some in PBEsol, crystals that were too anharmonic for this method or had imaginary modes came out at 0.3 to 4 times the measured value."}, "notes": ["An element's sites are numbered in the order in which the structure lists them.", "Wavevectors q are in the reciprocal axes of the conventional cell.", "The remaining notes are on the crystal's structure and ground state.", "The gap in r²SCAN is typically 20 to 30% too narrow, by our tests."], "caution": "Some of these results are doubtful; see the notes after them.", "structure": {"cell": {"a": 4.933, "b": 8.82, "c": 8.209}, "sites": [["Si", "8c", 0.0906, 0.1639, 0.4372], ["O", "4a", 0.809, 0, 0], ["O", "4b", 0, 0.1542, 0.25], ["O", "8c", 0.161, 0.2181, 0.9515]], "relaxed_in": "r²SCAN", "starting_structure": "a calculated one from the Materials Project"}, "values": {"conductivity_W_per_m_K": null}, "ground_state": {"method": "r²SCAN", "program": "dft", "energy_above_hull_meV_per_atom": 9, "magnetic_order": "none"}, "notes_on_the_results": {"notes": ["The conductivity isn't settled, since the fitted force constants give imaginary phonons, among them one of 6i cm⁻¹ at q = (0, 1, 2/5) (in the Brillouin zone of C222_1), with 72% of its kinetic energy on O (33% on O2 and 21% on O3) and 28% on Si, which may be the fit's error or a real instability.", "With the imaginary modes simply left out, phono3py gives 2.4 W/(m K) at 600 K, as a mean over directions, with principal values from 2.2 to 2.8. That is by relaxation times and tunnelling, and without four-phonon scattering. It may be far off, and counts as no value. In our test in DFT, five real crystals with modes of up to 110i cm⁻¹ came out at 0.3 to 1.9 times their measured conductivities.", "Its harmonic spectrum, by frozen waves, leaves it unsettled whether any mode is imaginary. The lowest came out at 14i cm⁻¹ at q = (0, 1, 3/8).", "The remaining notes are on the crystal's structure and ground state.", "The crystal's relaxation began in space group P2_1 with 12 atoms in the primitive cell, and ended within 0.03 Å of the higher symmetry of space group C222_1.", "The crystal lies 9 meV per atom above another structure of this formula, a measured one (COD 9005017) in space group P3_221."]}, "run_times": {"this_property": ["Drawing of randomly displaced supercells: 2 s on 4 vCPUs (AMD EPYC).", "r²SCAN single point, 72 runs: from 10 s (36 atoms, 6 k-points) to 22 s (60 atoms, 4 k-points) on 4 vCPUs (AMD EPYC), summing to 19 min.", "r²SCAN single point, 50 runs: from 7 s (48 atoms, 2×2×2 k-mesh) to 11 s (60 atoms, 2×2×2 k-mesh) on 16 vCPUs (AMD EPYC), summing to 6.9 min.", "r²SCAN DFPT permittivity and Born charges with their ground state (12 atoms, 48 k-points, further k-points of its own for the field's response): 11 s on 16 vCPUs (AMD EPYC).", "phono3py, harmonic phonons, after a fit of force constants to given forces (12 atoms, 770 q-points): 68 s on 16 vCPUs (AMD EPYC).", "phono3py, phonon Boltzmann transport by relaxation times with three-phonon scattering, after a fit of force constants to given forces (12 atoms, 770 q-points): 3.2 min on 16 vCPUs (AMD EPYC).", "Together these used 4.3 vCPU-hours."]}}